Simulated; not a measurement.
{"formula": "Li3N", "space_group": "P6/mmm", "property": "the volume at which its energy is least, and the bulk modulus", "method": {"name": "AFQMC on the volume, starting from the crystal as relaxed in r²SCAN", "program": "Our DFT code; VASP 6.6.1", "by_quantity": ["bulk modulus: AFQMC, under hydrostatic pressure; in a supercell of 24 atoms, carried to the infinite crystal by the RPA", "volume: AFQMC; in a supercell of 24 atoms, carried to the infinite crystal by the RPA"], "in_general": "Auxiliary-field quantum Monte Carlo (AFQMC), without a constraint, in a supercell of up to 168 electrons, carried to the infinite crystal by Hartree–Fock and the random-phase approximation (RPA). It takes three volumes, without vibrations. For twelve simple crystals its volumes lay 0.9% above the measurements in Goldzak et al. (2022) on average, and r²SCAN's 1.2%. Its bulk moduli missed by 2% (at most 8%), and r²SCAN's by 3%. Our DFT code does the random walk, with harder atomic datasets than a ground state's, at their own cutoff. VASP gives Hartree–Fock and the RPA. Our own scripts choose the supercells, extrapolate in the basis and the k-mesh, and add the parts.", "caveats": ["The errors are judged from the walk's noise, and from our tests on other crystals against measurements and in larger supercells."]}, "notes": ["The errors are judged from the walk's noise, and from our tests on other crystals against measurements and in larger supercells. The curve's shape is r²SCAN's: the volume takes only its slope from AFQMC, and the bulk modulus its curvature too."], "caution": "Some of these results are doubtful; see the notes after them.", "structure": {"cell": {"a": 3.61, "c": 3.856}, "sites": [["Li", "1a", 0, 0, 0], ["Li", "2d", "1/3", "2/3", 0.5], ["N", "1b", 0, 0, 0.5]], "relaxed_in": "r²SCAN", "starting_structure": "a measured one from the Crystallography Open Database"}, "values": {"volume_by_AFQMC_in_Å³_per_atom": 11.05, "correction_by_AFQMC_to_the_volume_in_%": 1.6, "bulk_modulus_by_AFQMC_in_GPa": 54}, "notes_on_the_results": {"notes": ["Our DFT code calculated the energy by auxiliary-field quantum Monte Carlo (AFQMC) at 9.84, 10.88 and 12.02 Å³ per atom, in a supercell of 24 atoms at one k-point, with a basis made from PBEsol's orbitals. VASP carried it to the infinite crystal by the random-phase approximation (RPA) on Hartree–Fock orbitals. The cell's shape changes as it does under a slight pressure in r²SCAN.", "Volume by AFQMC: 11.05 ± 0.15 Å³ per atom, with the atoms at rest, which is 1.6% larger than r²SCAN's 10.88.", "Bulk modulus by AFQMC: 54 ± 6 GPa, at that volume. On the same path r²SCAN gives 56 GPa, at its own volume.", "From the smallest volume to the largest, AFQMC's energy changes by −14 meV per atom, and r²SCAN's by −2. Of AFQMC's, Hartree–Fock gives −3, the RPA's correlation 14 and the walk −25.", "Found in the same way, and set against r²SCAN's, the volume with Hartree–Fock alone is about the same, and with the RPA on Hartree–Fock orbitals it is about 2% smaller."], "on_the_method": {"caveats": ["Our DFT code calculated the energy by auxiliary-field quantum Monte Carlo (AFQMC) at 9.84, 10.88 and 12.02 Å³ per atom, in a supercell of 24 atoms at one k-point, with a basis made from PBEsol's orbitals. VASP carried it to the infinite crystal by the random-phase approximation (RPA) on Hartree–Fock orbitals. The cell's shape changes as it does under a slight pressure in r²SCAN."], "uncertainty_of_the_calculation": {"bulk modulus": "6.0 GPa", "volume": "0.15 Å³ per atom"}}}, "run_times": {"this_calculation": ["Our DFT code, PBEsol ground state (4 atoms, 4×4×4 k-mesh): 1 s on 4 vCPUs (AMD EPYC).", "Our DFT code, r²SCAN relaxation in a fixed cell, 5 runs (4 atoms, 10×10×10 k-mesh, 1 step): 2 to 5 s each on 4 vCPUs (AMD EPYC), summing to 16 s.", "Our DFT code, free-projection AFQMC energy with its PBEsol orbitals, 3 runs (24 atoms, 1 k-point, 48 correlated electrons, 156 orbitals): from 6.6 min (statistical error of 0.4 meV per atom) to 12 min (statistical error of 0.5 meV per atom) on 16 vCPUs (AMD EPYC), summing to 26 min."]}}